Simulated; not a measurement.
{"formula": "Mg2NiO3", "space_group": "P-3m1", "property": "effective masses", "method": {"name": "r²SCAN+U without spin–orbit coupling or phonons, as the bare bands' conductivity masses, averaged over each edge's carriers at 300 K", "program": "The DFT code and BoltzTraP2 26.3.1", "known_error": "We have no test on magnets, whose masses depend strongly on the functional and the U."}, "notes": ["A carrier's mass is the harmonic mean over directions.", "The distance to the next band is the least at one k-point, among the states within 0.1 eV of the edge.", "A density-of-states mass is that of one band with both spins which would hold as many carriers.", "The moments are held in their order, which a real crystal may have lost at 300 K. Another order, even of nearly the same energy, can halve or double a heavy mass.", "These masses can depend strongly on the U, and with the same U two codes differed by a quarter in one of our tests. Real carriers in such a crystal may hop as small polarons, which are left out.", "Coordinates of k are in the reciprocal axes of the conventional cell.", "The remaining notes are on the crystal's structure and ground state.", "In our tests on oxides of divalent Mn or Ni, the gap in r²SCAN with a U was mostly too narrow, by up to 1.8 eV.", "r²SCAN+U can choose the wrong magnetic order, or give one to a crystal that really has none."], "caution": "The crystal's structure or ground state is in some doubt; see the notes after the results.", "structure": {"cell": {"a": 2.975, "c": 7.231}, "sites": [["Mg", "2d", "1/3", "2/3", 0.3321], ["Ni", "1a", 0, 0, 0], ["O", "1b", 0, 0, 0.5], ["O", "2d", "1/3", "2/3", 0.8319]], "relaxed_in": "r²SCAN+U (U = 2.4 eV on Ni)", "starting_structure": "a calculated one from the Open Quantum Materials Database"}, "values": {"electron_mass_mₑ": 2.4, "electron_masses_by_direction_mₑ": {"in the ab plane": 2.2, "along c": 2.9}, "electron_density_of_states_mass_mₑ": 4.4, "effective_density_of_conduction_states_at_300_K_per_cm3": 2.3e+20, "conduction_bottom_at": "near k = (0.18, 0, 0.4)", "distance_to_the_next_conduction_band_of_its_spin_eV": 0.17, "distance_to_the_conduction_bottom_of_the_other_spin_eV": 0.46, "hole_mass_mₑ": 2.5, "hole_masses_by_direction_mₑ": {"in the ab plane": 1.8, "along c": 11}, "hole_density_of_states_mass_mₑ": 2.8, "effective_density_of_valence_states_at_300_K_per_cm3": 1.2e+20, "valence_top_at": "A", "distance_to_the_next_valence_band_of_its_spin_eV": 0.0, "distance_to_the_valence_top_of_the_other_spin_eV": 0.46}, "ground_state": {"method": "r²SCAN+U", "program": "dft", "energy_above_hull_meV_per_atom": 12, "magnetic_order": "ferromagnetic", "kind_of_order_is_decided_in_this_method": false}, "notes_on_the_results": {"notes": ["Two bands of one spin meet at the valence top.", "The remaining notes are on the crystal's structure and ground state.", "Another structure of this formula, one from OQMD in space group Immm, lies 9 meV per atom below the crystal.", "The magnetic order is undecided, since the lowest states are too close to rank with confidence.", "The gap depends on the order: in r²SCAN+U and on the same k-points, another state, with opposed spins and no net moment, has a gap that is 0.08 eV wider."]}, "run_times": {"this_property": ["r²SCAN+U single point with band energies, 2 runs (6 atoms, 882 k-points, spin-polarised): 11 s (bands at 1 k-point) and 14 s (bands at 119 k-points) on 4 vCPUs (AMD EPYC).", "r²SCAN+U single point with band energies, 4 runs (6 atoms, 882 k-points, spin-polarised): from 9 s (bands at 281 k-points) to 12 s (bands at 320 k-points) on 16 vCPUs (AMD EPYC), summing to 39 s.", "BoltzTraP2, band interpolation and Boltzmann transport (6 atoms, 6 bands, 608 irreducible k-points): 16 s on 4 vCPUs (AMD EPYC).", "Together these used 13 vCPU-minutes."]}}